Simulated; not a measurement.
{"formula": "Ta2NiB3", "space_group": "Fmmm", "property": "orbital make-up of the electronic states", "method": {"name": "r²SCAN, with Löwdin's projections of the states", "program": "our DFT code", "known_error": "In our tests on 61 crystals, our DFT code and VASP agreed within 0.05 eV on a centre and 1 point on a share nine times in ten, but another choice of orbitals often changes a share by 10 to 60% of itself, and typically moves a centre by 0.1 eV, or by 0.3 for an early metal's d and 0.7 for a metal's p."}, "notes": ["Our DFT code projects the states on free atoms' orbitals, made orthogonal by Löwdin's method, and our own script averages over energy, so counts and shares are approximate.", "A shell's centre is the mean energy of the middle 80% of its filled states, over all its element's atoms, and its marks are the means around their 10% and 90% points. Its count includes its share of the bonds, so a formally empty shell has one too.", "Energies are from the Fermi level, and states are counted down to −12 eV, or −17 for Ta 5d and B 2p. A shell may have gaps between its marks, so its centre is a mean and needn't be a level. Weight in a distant band can pull a mark far out, and the centre too.", "Densities of states are of both spins, and are converged to about 5%, except beside narrow peaks and in dips. Those at the Fermi level are averaged over about 0.1 eV, so beside a steep edge they take in its tail.", "The rest of the states lies in shells that aren't named, such as most elements' outer s, or in no orbital, as between the atoms. Most metals' empty p shells aren't projected on, so their neighbours' counts and shares take in part of that weight.", "These states are calculated without spin–orbit coupling, which would split Ta 5d."], "values": {"filled_shells": {"Ta 5d": {"electrons_per_atom": 3.9, "centre_eV": -3.48, "lower_mark_eV": -8.1, "upper_mark_eV": -0.8}, "Ni 3d": {"electrons_per_atom": 8.7, "centre_eV": -3.07, "lower_mark_eV": -5.0, "upper_mark_eV": -1.4}, "B 2p": {"electrons_per_atom": 2.6, "centre_eV": -4.76, "lower_mark_eV": -9.1, "upper_mark_eV": -1.5}}, "states_at_the_fermi_level_per_eV_per_atom": 0.15, "mean_states_per_eV_per_atom_in_ranges_from_the_fermi_level": {"−1.5 to 0 eV": 0.41, "−0.3 to 0 eV": 0.15, "0 to 0.3 eV": 0.2, "0 to 1.5 eV": 0.19}, "shares_at_the_fermi_level_percent": {"Ta 5d": 56, "Ni 3d": 23, "B 2p": 16, "the rest": 5}, "states_at_the_fermi_level_per_eV_per_atom_of_its_element": {"Ta 5d": 0.26, "Ni 3d": 0.21, "B 2p": 0.05}}, "structure": {"cell": {"a": 6.531, "b": 6.646, "c": 11.293}, "sites": [["Ta", "8f", 0.25, 0.25, 0.25], ["Ta", "8h", 0, 0.2427, 0], ["Ni", "8i", 0, 0, 0.3325], ["B", "8i", 0, 0, 0.1579], ["B", "16n", 0.237, 0, 0.0793]], "relaxed_in": "r²SCAN", "starting_structure": "a calculated one from the Alexandria database"}, "ground_state": {"method": "r²SCAN", "program": "our DFT code", "energy_above_hull_meV_per_atom": 71, "magnetic_order": "none"}, "notes_on_the_results": {"notes": ["Within 1.5 eV of the Fermi level the density of states, per eV and atom and averaged over about 0.1 eV, is highest (0.78) at −1.35 eV. Within 1.5 eV of the Fermi level it is lowest (0.10) at +0.70 eV."]}, "run_times": {"this_property": ["Our DFT code, r²SCAN single point with density of states (12 atoms, 8×8×8 k-mesh, 15×15×15 k-mesh for the density of states): 26 s on 16 vCPUs (AMD EPYC)."]}}